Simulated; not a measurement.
{"formula": "NaBeB3O6", "space_group": "Pna2_1", "property": "orbital make-up of the electronic states", "method": {"name": "r²SCAN, with Löwdin's projections of the states", "program": "our DFT code", "known_error": "In our tests on 61 crystals, our DFT code and VASP agreed within 0.05 eV on a centre and 1 point on a share nine times in ten, but another choice of orbitals often changes a share by 10 to 60% of itself, and typically moves a centre by 0.1 eV, or by 0.3 for an early metal's d and 0.7 for a metal's p."}, "notes": ["Our DFT code projects the states on free atoms' orbitals, made orthogonal by Löwdin's method, and our own script averages over energy, so counts and shares are approximate.", "A shell's centre is the mean energy of the middle 80% of its filled states, over all its element's atoms, and its marks are the means around their 10% and 90% points. Its count includes its share of the bonds, so a formally empty shell has one too.", "What a shell has below the lowest energy that is counted, as in the 2s bands of N, O and F, is left out, so its count can be short.", "Energies are from the valence-band top, and states are counted down to −12 eV. A shell may have gaps between its marks, so its centre is a mean and needn't be a level. Weight in a distant band can pull a mark far out, and the centre too.", "The shares of the highest filled and the lowest empty state are means over any states that are degenerate with them. Those within 0.3 eV can differ, since a flatter band nearby can outweigh that state.", "The remaining notes are on the crystal's structure and ground state.", "The gap in r²SCAN is typically 20 to 30% too narrow, by our tests."], "caution": "Some of these results are doubtful; see the notes after them.", "values": {"filled_shells": {"B 2p": {"electrons_per_atom": 1.1, "centre_eV": -4.34, "lower_mark_eV": -7.3, "upper_mark_eV": -1.8}, "O 2p": {"electrons_per_atom": 4.9, "centre_eV": -2.61, "lower_mark_eV": -6.5, "upper_mark_eV": -0.3}}, "shares_within_0.3_eV_of_the_valence_band_top_percent": {"O 2p": 96, "B 2p": 1, "the rest": 3}, "shares_within_0.3_eV_of_the_conduction_band_bottom_percent": {"B 2p": 3, "O 2p": 2, "the rest": 95}, "shares_of_the_highest_filled_state_percent": {"O 2p": 97, "the rest": 2}, "shares_of_the_lowest_empty_state_percent": {"B 2p": 2, "O 2p": 1, "the rest": 97}}, "structure": {"cell": {"a": 9.2, "b": 11.881, "c": 4.335}, "sites": [["Na", "4a", 0.1744, 0.1121, 0], ["Be", "4a", 0.0911, 0.5436, 0.0622], ["B", "4a", 0.0683, 0.7574, 0.1091], ["B", "4a", 0.083, 0.3356, 0.2274], ["B", "4a", 0.2222, 0.8976, 0.3869], ["O", "4a", 0.029, 0.2392, 0.3617], ["O", "4a", 0.0382, 0.4409, 0.2978], ["O", "4a", 0.1039, 0.8651, 0.2105], ["O", "4a", 0.1134, 0.6612, 0.2321], ["O", "4a", 0.1948, 0.3131, 0.0238], ["O", "4a", 0.2442, 0.506, 0.9164]], "relaxed_in": "r²SCAN", "starting_structure": "a measured one from the Crystallography Open Database"}, "ground_state": {"method": "r²SCAN", "program": "our DFT code", "energy_above_hull_meV_per_atom": 9, "magnetic_order": "none"}, "notes_on_the_results": {"notes": ["The rest of the states lies in shells that aren't named, such as most elements' outer s, or in no orbital, as between the atoms. At the conduction-band bottom it is so large that the named shells are a poor description. Most metals' empty p shells aren't projected on, so their neighbours' counts and shares take in part of that weight."]}, "run_times": {"this_property": ["Our DFT code, r²SCAN single point with density of states (44 atoms, 54 k-points, 390-point k-mesh for the density of states): 1.9 min on 16 vCPUs (AMD EPYC)."]}}